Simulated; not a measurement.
{"formula": "SnVI4", "space_group": "C2/m", "property": "magnetic ground state among collinear orders", "method": {"name": "r²SCAN+U+rVV10 (U = 1 eV on V)", "program": "dft", "known_error": "On oxides and halides with a U in our tests, it told rightly whether a magnet has a net moment or is an antiferromagnet in 158 of 184, missed measured ordered moments by 0.3 μB on average, and gave an order to 10 of 11 that really have none. Its competing phases and elements may have used any of our builds. Put on one zero, their energies agreed within 0.13 meV per atom in nine of ten, but about one magnetic run in fifty ended in another state."}, "notes": ["The moments are spins alone, and a site's is that within a sphere whose radius is about 0.4 of its atom's shortest bond.", "The values with spin–orbit coupling rest on a further run, with no atom moved and the spins started along c. All the others leave it out.", "In our tests on five chlorides and bromides, the gap in r²SCAN with a U was up to 1.5 eV too narrow."], "caution": "Some of these results are doubtful; see the notes after them.", "values": {"magnetic_order": "ferromagnetic", "kind_of_order_is_decided_in_this_method": false, "net_moment_μB_per_formula_unit": 3.0, "magnetisation_T": 0.16, "site_moments_μB": {"V": 2.71}, "with_spin_orbit": {"sizes_of_spin_moments_μB": {"V": 2.72}, "net_spin_moment_μB_per_formula_unit": 3.0}, "without_it_on_the_same_k_points": {"sizes_of_spin_moments_μB": {"V": 2.71}, "net_spin_moment_μB_per_formula_unit": 3.0}, "list_of_orders": [{"order": "parallel spins", "energy_meV_per_magnetic_atom": 0}, {"order": "spins opposed in none of the V–V pairs at 4.25 Å, all at 7.60 Å and none at 8.06 Å", "energy_meV_per_magnetic_atom": 0.3}, {"order": "spins opposed in none of the V–V pairs at 4.25 Å, none at 7.60 Å and all at 8.06 Å", "energy_meV_per_magnetic_atom": 0.6}, {"order": "spins opposed in none of the V–V pairs at 4.25 Å, all at 7.60 Å and all at 8.06 Å", "energy_meV_per_magnetic_atom": 0.8}, {"order": "spins opposed in all of the V–V pairs at 4.25 Å, all at 7.60 Å and half at 8.06 Å", "energy_meV_per_magnetic_atom": 7.1}]}, "structure": {"cell": {"a": 15.56, "b": 4.249, "c": 7.601, "beta": 117.9}, "sites": [["Sn", "2a", 0, 0, 0], ["V", "2d", 0, 0.5, 0.5], ["I", "4i", 0.1205, 0, 0.7613], ["I", "4i", 0.3721, 0, 0.6789]], "relaxed_in": "r²SCAN+U+rVV10 (U = 1 eV on V)", "starting_structure": "a calculated one from the Open Quantum Materials Database"}, "ground_state": {"method": "r²SCAN+U+rVV10", "program": "dft", "energy_above_hull_meV_per_atom": 27}, "notes_on_the_results": {"notes": ["By their coarse meshes of k-points, the list's energies can be several meV off.", "The magnetic order is undecided, since the lowest states are too close to rank with confidence. One of them has opposed spins and no net moment, and the values are for another.", "This is the lowest state found from 12 collinear starts. The list's distances and energies, per V, are from rougher runs with fewer k-points, on the structure relaxed from parallel spins. With the full k-points, and relaxed only where that promised a gain, the best other state lies 0.4 meV per V higher. The gap depends on the order: in r²SCAN+U+rVV10 and on the same k-points, another state, with opposed spins and no net moment, has a gap that is 0.22 eV wider. The list leaves out further states, from +3.3 up."]}}